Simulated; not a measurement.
{"formula": "CoPa2MoO8", "space_group": "I-4", "property": "band gap", "method": {"name": "HSE06, without phonons or spin–orbit coupling", "program": "dft", "known_error": "In our tests on 44 magnetic insulators of 3d metals, HSE06 missed the measured gap, mostly an edge of absorption, by 0.7 eV on average, and was usually too wide."}, "notes": ["The least direct gap is taken within one spin.", "Spin–orbit coupling, which is left out, may narrow this gap, as it does those of UO₃'s forms by 0.4 to 1.0 eV (Wei et al., 2025).", "Without it, HSE06's gaps for four of those are 0.3 to 1.3 eV wider than the measured ones.", "HSE06's band edges were sought on its k-mesh, at points where the ground state's bands lie at or near their edges, and where its own levels pointed to a narrower gap. So a place that symmetry doesn't fix is usually taken from those bands, and is only rough.", "Excitations within a partly filled d shell can absorb light far below this gap.", "An atomic sphere holds only a third to three quarters of a 4d or 5d ion's spin.", "Coordinates of k are in the reciprocal axes of the conventional cell.", "The remaining notes are on the crystal's structure and ground state.", "Few compounds of Pa have been made, so a missing competing phase is likelier than usual.", "The gap in r²SCAN+U may be too narrow, but a U on Mo or W can also open a gap in a crystal that is really a metal.", "r²SCAN+U can choose the wrong magnetic order, or give one to a crystal that really has none."], "caution": "Some of these results are doubtful; see the notes after them.", "values": {"band_gap_eV": 2.77, "gap_type": "between opposite spins", "valence_top_at": "near k = (0.29, 0.19, 0)", "conduction_bottom_at": "zone-boundary point k = (0.5, 0.5, 0.5)", "least_direct_gap_eV": 3.0, "least_direct_gap_at": "near k = (0.31, 0.33, 0)", "band_gap_with_spin_orbit_eV": null, "sizes_of_the_largest_moments_within_atomic_spheres_μB": {"Co": 2.61, "Mo": 1.06}}, "structure": {"cell": {"a": 5.184, "c": 10.723}, "sites": [["Co", "2a", 0, 0, 0], ["Pa", "2b", 0, 0, 0.5], ["Pa", "2c", 0, 0.5, 0.25], ["Mo", "2d", 0, 0.5, 0.75], ["O", "8g", 0.2012, 0.248, 0.6507], ["O", "8g", 0.2114, 0.7414, 0.1045]], "relaxed_in": "r²SCAN+U (U = 2.3 eV on Co and 2.7 eV on Mo)", "starting_structure": "a calculated one from the Alexandria database"}, "ground_state": {"method": "r²SCAN+U", "program": "dft", "energy_above_hull_meV_per_atom": 15, "band_gap_eV": 2.36, "band_gap_with_spin_orbit_eV": 2.22, "magnetic_order": "ferrimagnetic"}, "notes_on_the_results": {"notes": ["The valence top is in the minority spin, and the conduction bottom in the other.", "HSE06 can hold up moments and open a false gap in a compound of a 4d or 5d metal that is really a metal, as many ruthenates and molybdates are.", "HSE06 with spin–orbit coupling isn't set up here for magnets. The change that the coupling makes in r²SCAN+U would leave a gap of 2.64 eV, but what it does to this partly filled shell there needn't hold in HSE06."]}, "run_times": {"this_property": ["HSE06 single point with band energies, 2 runs (12 atoms, 4×4×4 k-mesh, bands at 5 k-points, spin-polarised): 95 s to 1.8 min each on 16 vCPUs (AMD EPYC).", "PBEsol+U single point, 2 runs (12 atoms, 16 k-points, spin-polarised): 5 to 6 s each on 4 vCPUs (AMD EPYC).", "PBEsol+U search for the lowest filling of the orbitals (12 atoms, 16 k-points, spin-polarised, light settings): 14 s on 4 vCPUs (AMD EPYC).", "Together these used 56 vCPU-minutes."]}}